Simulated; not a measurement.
{"reaction": "AsH2(OMe) → AsH3 + HCHO", "what": "β-Hydride elimination from OMe in methoxyarsine, in the gas", "ligands": {"OMe": "methoxo"}, "about": "Each species is calculated as one uncharged molecule in vacuum, in its lowest form found, whatever its form in a real solid, liquid or vapour. Molecules are chosen to fill series, and some have never been made.", "series": ["β-Hydride elimination from OMe in MH2(OMe), in the gas", "β-Hydride elimination from X in AsH2X, in the gas"], "method": {"program": "The DFT code, in Gaussian basis sets, with all electrons and scalar relativity (X2C).", "structures": "Shapes, conformers and spins were searched with the learned potential OrbMol-v2. The lowest few of each spin were then relaxed in PBE0-D3(BJ), which also gave the harmonic vibrations. That used x2c-TZVPPall on C and H, and the energies' basis on other atoms.", "energies": "Single points on those structures, each with a search for lower electronic states, in x2c-TZVPPall (quadruple zeta from K on) with added diffuse functions, and with no counterpoise correction. Open shells are unrestricted, and so is a singlet where that lowers it. Each species has the spin that is lowest in ωB97M-V, which is the main method. ωB97M(2) is a double hybrid.", "CCSD(T)": "On restricted Hartree–Fock orbitals, in x2c-TZVPPall, plus MP2's change on going to x2c-QZVPPall with added diffuse functions. Hf to Hg instead have cc-pwCVTZ-PP and cc-pwCVQZ-PP, with core potentials. The valence is correlated, with any shells just under it, and the rest is frozen. It isn't extrapolated to a complete basis.", "thermal_terms": "An ideal gas at 1 bar, of rigid rotors with PBE0-D3(BJ)'s unscaled harmonic vibrations. The entropy of modes under about 100 cm⁻¹ is damped by Grimme's formula. Only one conformer counts, so entropies and free energies of floppy molecules are rough. All the methods share these terms, and the spin–orbit shift.", "charges_and_bond_orders": "Intrinsic charges and spin populations come from the DFT code's own form of intrinsic atomic orbitals, and bond orders are Wiberg–Mayer indices in similar orbitals.", "spin_orbit_coupling": "Only degenerate radicals' first-order lowering is counted, from their PBE0 orbitals, or for a free atom from the DFT code's built-in PBE atom."}, "check_against_measurements": "This kind of step is unchecked, as the check had no such case. On 16 measured enthalpies of reductive elimination (of H2, CH4, SiH4 or a halogen, mostly from groups 13 and 14), ωB97M-V is off by a mean of 11 kJ/mol (3.7%), and passes the marks that were set beforehand.", "check_of_the_search": "Of 139 random reactions that were searched again, with 2.5 times the effort and other random starts, 0 of 263 species and 2 of 32 saddles came out over 4 kJ/mol lower. The largest fall in a barrier was 41 kJ/mol (13%). The reaction enthalpies moved by a mean of 0.1 kJ/mol (0.04%). That leaves out 1 whose repeat hadn't ended.", "products_less_reactants": {"enthalpy_at_298_K_kJ_per_mol": {"ωB97M-V": 64.0, "PBE0-D3(BJ)": 70.7, "r²SCAN-D4": 67.5, "ωB97M(2)": 63.7, "CCSD(T)": 57.9}, "agreement": "The 5 values agree on its sign. They span 13 kJ/mol, or 20% of ωB97M-V's.", "its_parts_kJ_per_mol": {"ωB97M-V electronic energy": 82.6, "spin–orbit shift": 0.0, "PBE0-D3(BJ) zero-point energy": -23.8, "heating to 298 K": 5.2}, "PBE0-D3(BJ)_entropy_at_298_K_J_per_mol_K": 145, "ωB97M-V_Gibbs_energy_at_1_bar_kJ_per_mol": {"298 K": 21, "500 K": -9, "700 K": -38}, "D3(BJ)_dispersion's_part_of_PBE0's_value_kJ_per_mol": 5.7}, "barrier": {"path": "One step, in the reactant's spin, in which a hydrogen moves from the ligand's β carbon to the centre, through a four-membered ring. No other mechanism was searched, and one may be faster.", "search": "It's the lowest found in 16 tries with the learned potential OrbMol-v2, refined in PBE0-D3(BJ). It was followed downhill to both sides in PBE0-D3(BJ) too.", "check_against_measurements": "This reaction counts as unchecked, as the check had too few cases like it. A check on 9 measured activation energies (of β-hydride elimination from alkyls of B, Al and Ga, and of the decay of SiH4, Si2H6 and GeH4) missed its marks, as only 5 gave a saddle in PBE0. With ωB97M-V added for such saddles, 9 of the same cases give one, and ωB97M-V is off by a mean of 10 kJ/mol (6.3%), and most on Si2H6, whose saddle lies under its products. Its changes between like molecules are 83% off, and too few are clear for a verdict.", "from_the_separate_reactants_to_the_saddle_without_tunnelling": {"enthalpy_at_298_K_kJ_per_mol": {"ωB97M-V": 291.1, "PBE0-D3(BJ)": 279.4, "r²SCAN-D4": 277.9, "ωB97M(2)": 297.6, "CCSD(T)": 297.7}, "agreement": "The 5 values agree on its sign. They span 20 kJ/mol, or 7% of ωB97M-V's.", "its_parts_kJ_per_mol": {"ωB97M-V electronic energy": 307.4, "spin–orbit shift": 0.0, "PBE0-D3(BJ) zero-point energy": -15.2, "heating to 298 K": -1.1}, "PBE0-D3(BJ)_entropy_at_298_K_J_per_mol_K": -2, "ωB97M-V_Gibbs_energy_at_1_bar_kJ_per_mol": {"298 K": 292, "500 K": 292, "700 K": 293}, "D3(BJ)_dispersion's_part_of_PBE0's_value_kJ_per_mol": -0.3}, "saddle_in_PBE0-D3(BJ)": {"imaginary_wavenumber_cm⁻¹": 1084, "breaking": [{"bond": "C–H", "length_Å": 1.3, "order": 0.51}, {"bond": "As–O", "length_Å": 2.163, "order": 0.21}], "forming": [{"bond": "As–H", "length_Å": 1.74, "order": 0.33}], "moving_hydrogen's_intrinsic_charge_e": 0.04, "centre's_intrinsic_charge_e": 0.59, "atoms_Å": "As 0.000 0.000 0.000; H 1.431 0.361 -0.363; H 0.598 -1.251 0.775; C -0.311 -0.687 -2.184; O -0.345 0.620 -2.044; H -0.549 -1.275 -1.050; H -1.152 -1.190 -2.698; H 0.645 -1.174 -2.441"}}, "rates": {"method": "Transition-state theory for this one path, with no tunnelling or recrossing. It's capped where the step or its reverse would outrun the collisions of hard spheres 5 Å across. It's the forward rate alone, in the high-pressure limit, so a small molecule at a reactor's pressure can be far slower, and a surface far faster. The rates aren't checked against measurements, and an error of 10 kJ/mol changes one 8-fold at 300 °C. The methods share their entropies, whose error can be tenfold too, and isn't in the spread.", "200 °C": {"log10_of_the_rate_per_s": {"ωB97M-V": -19.2, "PBE0-D3(BJ)": -17.9, "r²SCAN-D4": -17.8, "ωB97M(2)": -19.9, "CCSD(T)": -20.0}, "spread_across_methods_in_powers_of_ten": 2.2, "in_ωB97M-V": {"set_by": "the saddle", "ΔH_kJ_per_mol": 291, "log10_of_the_prefactor_of_exp(−ΔH/RT)_per_s": 12.8}}, "300 °C": {"log10_of_the_rate_per_s": {"ωB97M-V": -13.6, "PBE0-D3(BJ)": -12.5, "r²SCAN-D4": -12.3, "ωB97M(2)": -14.1, "CCSD(T)": -14.2}, "spread_across_methods_in_powers_of_ten": 1.8, "in_ωB97M-V": {"set_by": "the saddle", "ΔH_kJ_per_mol": 290, "log10_of_the_prefactor_of_exp(−ΔH/RT)_per_s": 12.9}}, "400 °C": {"log10_of_the_rate_per_s": {"ωB97M-V": -9.5, "PBE0-D3(BJ)": -8.6, "r²SCAN-D4": -8.5, "ωB97M(2)": -10.1, "CCSD(T)": -10.1}, "spread_across_methods_in_powers_of_ten": 1.5, "in_ωB97M-V": {"set_by": "the saddle", "ΔH_kJ_per_mol": 290, "log10_of_the_prefactor_of_exp(−ΔH/RT)_per_s": 13.0}}}, "species": [{"species": "AsH2(OMe)", "name": "methoxyarsine", "formula": "CH5AsO", "spin": "singlet", "starts_relaxed": {"by the learned potential": 24, "by DFT, until clearly higher": 3}, "in_PBE0-D3(BJ)": {"bonds_to_the_centre": [{"ligand": "H", "count": 2, "distances_Å": {"As–H": 1.535}, "bond_order": 0.95, "relaxed_force_constant_N_per_m": 261, "ligand's_intrinsic_charge_e": -0.06}, {"ligand": "OMe", "count": 1, "distances_Å": {"As–O": 1.784}, "bond_order": 0.84, "relaxed_force_constant_N_per_m": 355, "ligand's_intrinsic_charge_e": -0.39}], "angles_degrees": {"H–As–H": [90], "H–As–O": [97]}, "centre's_charge_e": {"intrinsic": 0.51, "Bader": 1.18}, "dipole_moment_D": 1.31, "highest_filled_level_eV": -7.9, "orbital_gap_eV": 7.27, "zero_point_energy_kJ_per_mol": 151.1, "entropy_at_298_K_J_per_mol_K": 296, "strongest_harmonic_infrared_bands_[cm⁻¹,km/mol]": [[615, 66], [845, 38], [1109, 147], [2116, 279], [2998, 50]], "atoms_Å": "As 0.000 0.000 0.000; H 1.382 -0.388 -0.544; H -0.126 -1.379 0.663; C -0.665 -1.580 -2.138; O -0.936 -0.369 -1.474; H -0.856 -2.444 -1.491; H -1.324 -1.637 -3.006; H 0.376 -1.627 -2.479"}}, {"species": "AsH3", "name": "arsine", "formula": "H3As", "spin": "singlet", "starts_relaxed": {"by the learned potential": 16, "by DFT, until clearly higher": 3}, "in_PBE0-D3(BJ)": {"bonds_to_the_centre": [{"ligand": "H", "count": 3, "distances_Å": {"As–H": 1.518}, "bond_order": 1.0, "relaxed_force_constant_N_per_m": 284, "ligand's_intrinsic_charge_e": -0.01}], "angles_degrees": {"H–As–H": [92]}, "centre's_charge_e": {"intrinsic": 0.03, "Bader": 0.8}, "dipole_moment_D": 0.23, "highest_filled_level_eV": -7.91, "orbital_gap_eV": 7.56, "zero_point_energy_kJ_per_mol": 57.3, "entropy_at_298_K_J_per_mol_K": 223, "strongest_harmonic_infrared_bands_[cm⁻¹,km/mol]": [[924, 24], [1016, 21], [2198, 75], [2213, 201]], "atoms_Å": "As 0.000 0.000 0.000; H -1.062 0.108 -1.080; H -0.704 1.030 0.864; H 0.853 1.067 -0.663"}}, {"species": "HCHO", "name": "formaldehyde", "formula": "CH2O", "smiles": "C=O", "spin": "singlet"}], "run_times": ["search over shapes, conformers and spins, with the learned potential OrbMol-v2, 3 runs (4 to 8 atoms): 12 to 30 s each on 4 vCPUs (AMD EPYC, Intel Xeon).", "PBE0-D3(BJ) relaxations and vibrations, in the DFT code, 3 runs (4 to 8 atoms): 8 to 104 s each on 4 vCPUs (AMD EPYC).", "single points in four functionals, with PBE0's charges and bond orders, in the DFT code, 4 runs (4 to 8 atoms): 10 to 60 s each on 4 vCPUs (AMD EPYC).", "CCSD(T) in a triple-zeta basis, and MP2 in a quadruple-zeta one, in the DFT code, 2 runs (8 atoms): 19 to 23 s each on 8 vCPUs (AMD EPYC).", "CCSD(T) in a triple-zeta basis, and MP2 in a quadruple-zeta one, in the DFT code, 2 runs (4 atoms): 4 to 5 s each on 4 vCPUs (AMD EPYC).", "search for the saddle point, with the learned potential OrbMol-v2 (8 atoms): 159 s on 4 vCPUs (AMD EPYC).", "PBE0-D3(BJ) saddle search and vibrations, in the DFT code (8 atoms): 97 s on 4 vCPUs (AMD EPYC)."]}